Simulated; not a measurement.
{"formula": "RbScSnBr6", "space_group": "P312", "property": "spin–orbit splittings at the band edges", "method": {"name": "r²SCAN with spin–orbit coupling", "program": "dft", "known_error": "In our tests on 11 semiconductors with no atom heavier than tellurium, r²SCAN's split-off energies were typically 5% under the measured ones (in Carrier and Wei, arXiv:cond-mat/0403409), while its gaps are usually too narrow, and its spin splittings have had only one test against measurement (Sakano et al., arXiv:1205.3005)."}, "notes": ["The bands, and so the gap, were made self-consistent with spin–orbit coupling, with no atom moved.", "Coordinates of k are in the reciprocal axes of the conventional cell.", "The remaining notes are on the crystal's structure and ground state.", "The gap of a halide in r²SCAN+rVV10 is typically 25 to 35% too narrow, by our tests."], "values": {"r²SCAN_gap_without_the_coupling_eV": 2.77, "r²SCAN_gap_with_the_coupling_eV": 2.7, "valence_top_at": "near k = (0.67, −0.33, 0.25)", "conduction_bottom_at": "near k = (0.33, 0.33, 0.08)", "valence_spin_splitting_meV": 88, "conduction_spin_splitting_meV": 18}, "structure": {"cell": {"a": 7.357, "c": 7.018}, "sites": [["Rb", "1a", 0, 0, 0], ["Sc", "1d", "1/3", "2/3", 0.5], ["Sn", "1f", "2/3", "1/3", 0.5], ["Br", "6l", 0.0307, 0.387, 0.2768]], "relaxed_in": "r²SCAN+rVV10", "starting_structure": "a calculated one from the Alexandria database"}, "ground_state": {"method": "r²SCAN+rVV10", "program": "dft", "energy_above_hull_meV_per_atom": 43, "magnetic_order": "none"}, "notes_on_the_results": {"notes": ["Without the coupling, neither edge is a threefold level that lies clear of the other bands, so no split-off energy is given.", "Spins at the valence edge: the band's two branches lie 88 meV apart, with their spins along [0 0 1]. The edge is a valley away from the k-points at which time reversal makes them meet, so it has no linear coefficient. Of such points the band comes nearest to the edge at L, 118 meV lower, near which its branches part by 2αk, with α of 0.30 eV Å roughly along [0 1 0], 0.15 along [2 1 0], and next to nothing at right angles to both.", "Spins at the conduction edge: the band's two branches lie 18 meV apart, with their spins along [0 0 1]. The edge is a valley away from the k-points at which time reversal makes them meet, so it has no linear coefficient. Of such points the band comes nearest to the edge at M, 28 meV higher, near which its branches part by 2αk, with α of 0.08 eV Å along [2 1 0], 0.06 roughly along [0 3 1], and next to nothing at right angles to both."]}, "run_times": {"this_property": ["r²SCAN single point, 2 runs (9 atoms): 5 s (36 k-points) and 8 s (150 k-points) on 4 vCPUs (AMD EPYC).", "r²SCAN single point with band energies, 3 runs (9 atoms, 36 k-points): from 6 s (bands at 7 k-points) to 25 s (bands at 21 k-points) on 4 vCPUs, summing to 55 s.", "r²SCAN+SOC single point with band energies (9 atoms, 36 k-points, with a search for the band edges over many further k-points): 30 s on 16 vCPUs (Intel Xeon).", "Together these used 13 vCPU-minutes."]}}